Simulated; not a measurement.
{"formula": "PrPt2", "space_group": "Fd-3m", "property": "relaxed structure and ground state", "method": {"name": "AM05", "program": "VASP 6.6.1", "in_general": "The crystal is relaxed with density functional theory in VASP, a plane-wave PAW code, using AM05, a GGA functional, with spin. DFT starts from a learned potential's guess (PET-MAD or PET-OMat) where that lies near the starting structure, and from the starting structure too where the guess goes far. A few collinear magnetic orders are tried wherever a moment survives, and the relaxation keeps the starting symmetry unless such an order lowers it. All this is at 0 K, for perfectly ordered crystals, without zero-point energy, spin–orbit coupling, a Hubbard U or long-range dispersion forces. VASP gives the energies, forces and stresses, and our own optimiser moves the atoms and the cell, with the stress corrected for the finite cutoff.", "caveats": ["Holding 4f in the core can leave false steps in formation energy against La and Lu, which keep it in the valence. We haven't measured them in AM05. A frozen 4f shell overstates the lanthanides' contraction. In our r²SCAN tests against measured cells, insulators' volumes were typically 2% too large with Pr or Nd and 1 to 2% too small with Dy to Tm, against 0.5% too large with Y, La or Lu.", "Our PAW files hold the 4f electrons of Pr in the core, as those of a trivalent ion, so its 4f moments and levels are left out unless a method treats that shell by name."]}, "notes": ["Pr is calculated as trivalent, with its 4f electrons held in the core, so their moment and levels are left out.", "Holding 4f in the core can leave false steps in formation energy against La and Lu, which keep it in the valence. We haven't measured them in AM05. A frozen 4f shell overstates the lanthanides' contraction. In our r²SCAN tests against measured cells, insulators' volumes were typically 2% too large with Pr or Nd and 1 to 2% too small with Dy to Tm, against 0.5% too large with Y, La or Lu."], "structure": {"origin_choice": 2, "cell": {"a": 7.709}, "sites": [["Pr", "8a", 0.125, 0.125, 0.125], ["Pt", "16d", 0.5, 0.5, 0.5]], "relaxed_in": "AM05", "starting_structure": "a measured one from the Crystallography Open Database", "before_relaxation": {"space_group": "Fd-3m", "origin_choice": 2, "cell": {"a": 7.709}, "sites": [["Pr", "8a", 0.125, 0.125, 0.125], ["Pt", "16d", 0.5, 0.5, 0.5]]}}, "values": {"volume_Å3_per_atom": 19.09, "density_g_per_cm3": 15.4, "formation_energy_eV_per_atom": -1.009, "band_gap_eV": 0.0, "magnetic_order_without_4f_moments": "none"}, "measured": ["Measured at an unlisted temperature: a = 7.709 Å (Cryst. Electr. Field Eff. f-Electron Magn., Proc. 4th Int. Conf. 1981, 13, 1982; COD 1538203). The relaxed volume is the same."], "notes_on_the_results": {"notes": ["Relaxed PrPt₂: space group Fd-3m, 6 atoms in the primitive cell, 19.09 Å³ per atom, 15.40 g/cm³", "Neighbours: Pr has 12 Pt at 3.20 Å and 4 Pr at 3.34 Å. Pt has 6 Pt at 2.73 Å and 6 Pr at 3.20 Å [icosahedron].", "Formation energy: −1.009 eV per atom, from double hcp Pr (space group P6_3/mmc) and fcc Pt (space group Fm-3m).", "Magnetism: no moments. No lower state came from starting with parallel spins. Pr's 4f moment is left out, since its 4f electrons are held in the core.", "Band gap (AM05): none, so it is a metal. Its electrons could fill whole bands, but these overlap the next by at least 0.79 eV. The density of states at the Fermi level, averaged over about 0.1 eV, is 0.28 per eV per atom."]}, "run_times": {"this_calculation": ["The learned potential PET-OMat, first guess at the structure, which DFT may not use (6 atoms): 7 s on 4 vCPUs (Intel Xeon).", "VASP, AM05 single point, 4 runs (6 atoms): from 18 s (6×6×6 k-mesh, light settings) to 36 s (6×6×6 k-mesh, spin-polarised, light settings) on 16 vCPUs (AMD EPYC), summing to 1.7 min.", "The learned potential PET-OMat, finite-difference Hessian to precondition DFT's relaxation (6 atoms): 10 s on 4 vCPUs (AMD EPYC).", "VASP, AM05 relaxation (6 atoms, 6×6×6 k-mesh, 3 steps): 48 s on 16 vCPUs (Intel Xeon).", "VASP, AM05 single point with band energies (6 atoms, 7×7×7 k-mesh, bands at 202 k-points): 92 s on 16 vCPUs (AMD EPYC).", "Together these used 66 vCPU-minutes."]}}